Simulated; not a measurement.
{"formula": "MgHgCd2Se4", "space_group": "I-42m", "property": "point defect", "of": {"defect": "Se vacancy"}, "method": {"name": "HSE06 supercell at one k-point, with the atoms held where r²SCAN+rVV10 left them after a search in PBEsol, and corrected for its size", "program": "VASP 6.6.1, with our DFT code for the band gap and the permittivities, and pydefect 0.10.1 for the correction", "known_error": "Seven anion vacancies' levels were 0.5 eV from measured ones on average."}, "notes": ["Charges from +2 to 0 were calculated, in a supercell of 48 atoms whose images lie 11.3 Å apart. There, at one k-point, VASP relaxed eight defect structures with PBEsol, and then, with r²SCAN+rVV10, the best at each charge that the defect held. A relaxation stops, often at its first step in the second functional, once it is predicted to gain under 4 meV more in the first or 8 meV in the second, and that gain is counted. One that runs out of steps may have up to 50 meV left. The size correction (after Kumagai and Oba) uses a static permittivity of 10.7 to 11.7 by axis.", "Only the nearest neighbours are listed, so longer bonds may be left out.", "The remaining notes are on the crystal's structure and ground state.", "Without spin–orbit coupling, a narrow gap in r²SCAN+rVV10 of a compound of Sb, Te, Hg or Tl can be too wide as well as too narrow.", "With spin–orbit coupling a gap in r²SCAN+rVV10 is usually too narrow, so it needn't be nearer the real one than the gap without."], "caution": "Some of these results are doubtful; see the notes after them.", "values": {"host_band_gap_eV": 1.61, "stable_charges": [2, 0], "further_charges_may_be_stable": true, "transition_levels": [{"charges": "+2/0", "above_valence_band_eV": 1.11, "below_conduction_band_eV": 0.49}]}, "structure": {"cell": {"a": 6.058, "c": 12.169}, "sites": [["Mg", "2a", 0, 0, 0], ["Hg", "2b", 0, 0, 0.5], ["Cd", "4d", 0, 0.5, 0.25], ["Se", "8i", 0.2423, 0.2423, 0.1232]], "relaxed_in": "r²SCAN+rVV10", "starting_structure": "a calculated one from the Alexandria database"}, "ground_state": {"method": "r²SCAN+rVV10", "program": "our DFT code", "energy_above_hull_meV_per_atom": 18, "magnetic_order": "none"}, "notes_on_the_results": {"notes": ["VASP then ran HSE06 on two of the defect's structures and on the perfect cell, with the atoms held. Those are the states that were stable in r²SCAN or might become so, and the hybrid hasn't tested any other charge. The valence-band top is the perfect cell's highest level, moved by r²SCAN's step from its k-point to the true top, and the gap of 1.6 eV is HSE06's by our DFT code. These values leave out spin–orbit coupling, which narrows the ground state's gap by 0.10 eV.", "As the Fermi level rises through the gap, the defect's charge goes from +2 to 0. (+2/0) lies 1.11 eV above the valence-band top and 0.49 eV below the conduction-band bottom. It takes more than one electron at once (negative U), and there the charge +1 lies 0.44 eV higher by a hydrogen-like estimate. No negative state was found to be stable in the gap.", "Counting from the valence-band top, the study from r²SCAN+rVV10's energies, in the same gap, has (+2/0) at 0.82 eV.", "At a charge of +2, its nearest Mg (at first 2.56 Å away) moves about 0.65 Å outwards, its 2 nearest Cd (at first 2.64 Å away) move about 0.6 Å outwards, and its nearest Hg (at first 2.67 Å away) moves about 0.65 Å outwards. At a charge of 0, one Hg atom nearby moves 1.4 Å towards the site, and then has 2 Cd at 2.98 to 3.18 Å and 3 Se at 3.07 to 3.16 Å.", "No run was made at a negative charge, since the search stops where PBEsol shows no level of the defect's own for more electrons, so such a state isn't ruled out."]}, "run_times": {"this_property": ["Our DFT code, r²SCAN single point, 2 runs (8 atoms): 10 s (75 k-points) and 16 s (200 k-points) on 4 vCPUs (Intel Xeon).", "Our DFT code, r²SCAN single point with band energies, 3 runs (8 atoms, 75 k-points): from 11 s (bands at 3 k-points) to 28 s (bands at 49 k-points) on 4 vCPUs (Intel Xeon), summing to 54 s.", "Our DFT code, HSE06 single point (8 atoms, 75 k-points): 32 s on 16 vCPUs (Intel Xeon).", "Our DFT code, r²SCAN DFPT Γ-point phonons, permittivity and Born charges with their ground state (8 atoms, 5×5×5 k-mesh, 10×10×10 k-mesh for the field's response in a reduced basis): 21 min on 16 vCPUs (Intel Xeon).", "pydefect, finite-size charge corrections, 10 runs: 2 to 5 s each on 4 vCPUs (AMD EPYC), summing to 27 s.", "Its runs, timed or not, include those on the perfect crystal, and the semilocal search for the defect's structures."]}}